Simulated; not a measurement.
{"formula": "ZnAuO2", "space_group": "R-3m", "property": "orbital make-up of the electronic states", "method": {"name": "r²SCAN, with Löwdin's projections of the states", "program": "our DFT code", "known_error": "In our tests on 61 crystals, our DFT code and VASP agreed within 0.05 eV on a centre and 1 point on a share nine times in ten, but another choice of orbitals often changes a share by 10 to 60% of itself, and typically moves a centre by 0.1 eV, or by 0.3 for an early metal's d and 0.7 for a metal's p."}, "notes": ["Our DFT code projects the states on free atoms' orbitals, made orthogonal by Löwdin's method, and our own script averages over energy, so counts and shares are approximate.", "A shell's centre is the mean energy of the middle 80% of its filled states, over all its element's atoms, and its marks are the means around their 10% and 90% points. Its count includes its share of the bonds, so a formally empty shell has one too.", "What a shell has below the lowest energy that is counted, as in the 2s bands of N, O and F, is left out, so its count can be short.", "In our tests against measurement (in arXiv:1505.05245 and arXiv:2007.11150), r²SCAN put the d states of Zn and Cd 1.6 to 3.2 eV too high.", "Energies are from the Fermi level, and states are counted down to −12 eV, or −17 for Zn 3d. A shell may have gaps between its marks, so its centre is a mean and needn't be a level. Weight in a distant band can pull a mark far out, and the centre too.", "Densities of states are of both spins, and are converged to about 5%, except beside narrow peaks and in dips. Those at the Fermi level are averaged over about 0.1 eV, so beside a steep edge they take in its tail.", "The rest of the states lies in shells that aren't named, such as most elements' outer s, or in no orbital, as between the atoms. Most metals' empty p shells aren't projected on, so their neighbours' counts and shares take in part of that weight.", "These states are calculated without spin–orbit coupling, which would split Au 5d."], "structure": {"cell": {"a": 3.035, "c": 18.253}, "sites": [["Zn", "3a", 0, 0, 0], ["Au", "3b", 0, 0, 0.5], ["O", "6c", 0, 0, 0.3917]], "relaxed_in": "r²SCAN", "starting_structure": "a calculated one from the Alexandria database"}, "values": {"filled_shells": {"Zn 3d": {"electrons_per_atom": 9.9, "centre_eV": -4.97, "lower_mark_eV": -6.3, "upper_mark_eV": -2.9}, "Au 5d": {"electrons_per_atom": 9.2, "centre_eV": -3.91, "lower_mark_eV": -6.1, "upper_mark_eV": -1.5}, "O 2p": {"electrons_per_atom": 5.1, "centre_eV": -3.46, "lower_mark_eV": -6.7, "upper_mark_eV": -0.6}}, "states_at_the_fermi_level_per_eV_per_atom": 0.65, "mean_states_per_eV_per_atom_in_ranges_from_the_fermi_level": {"−1.5 to 0 eV": 0.68, "−0.3 to 0 eV": 0.65, "0 to 0.3 eV": 0.67, "0 to 1.5 eV": 0.17}, "shares_at_the_fermi_level_percent": {"O 2p": 59, "Au 5d": 23, "Zn 3d": 10, "the rest": 8}, "states_at_the_fermi_level_per_eV_per_atom_of_its_element": {"Zn 3d": 0.26, "Au 5d": 0.61, "O 2p": 0.77}}, "ground_state": {"method": "r²SCAN", "program": "our DFT code", "energy_above_hull_meV_per_atom": 95, "magnetic_order": "none"}, "notes_on_the_results": {"notes": ["Within 1.5 eV of the Fermi level the density of states, per eV and atom and averaged over about 0.1 eV, is highest (0.74) at −1.30 eV. Within 1.5 eV of the Fermi level it is lowest (0.000) at the upper end of that range.", "The remaining notes are on the crystal's structure and ground state.", "Another structure of this formula, one built by analogy with a form of CdAuO₂, in space group P-1, lies 9 meV per atom below the crystal."]}, "run_times": {"this_property": ["Our DFT code, r²SCAN single point with density of states (4 atoms, 14×14×14 k-mesh, 25×25×25 k-mesh for the density of states): 16 s on 16 vCPUs (Intel Xeon)."]}}